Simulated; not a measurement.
{"formula": "SrMg2Ga2N4", "space_group": "Cm", "property": "relaxed structure and formation energy", "method": {"name": "r²SCAN", "program": "dft", "known_error": "On compounds other than oxides and halides in our tests, it missed measured formation enthalpies by 0.06 eV per atom and volumes by 1.6% on average. Its competing phases and elements may have used any of our builds. Put on one zero, their energies agreed within 0.13 meV per atom in nine of ten, but about one magnetic run in fifty ended in another state."}, "notes": ["A learned potential took the relaxation's first steps, and DFT finished it. No distortion of lower symmetry was looked for, except any that an order of spins or orbitals brings, so the crystal may be unstable against one.", "The hull is built from a list of measured and predicted phases of these elements, in the same method. Most of those were relaxed by a learned potential and then loosely by DFT, which in a few left the potential's cell as it was.", "A label such as Mg1 counts that element's sites, in the structure's order.", "Our list of phases has no other structure of this formula, so none was compared.", "The relaxed crystal is itself among the listed phases, one from the Materials Project.", "The gap in r²SCAN is typically 20 to 30% too narrow, by our tests."], "values": {"formation_energy_eV_per_atom": -0.827, "energy_above_hull_meV_per_atom": 0, "cohesive_energy_eV_per_atom": 4.17, "band_gap_eV": 2.31, "gap_is_direct": true, "least_direct_gap_eV": 2.31, "density_g_per_cm3": 4.77, "volume_Å3_per_atom": 12.83, "magnetic_order": "none", "dimensions_of_bonding": 3, "is_polar": true, "nearest_neighbours_Å": {"Ga–N": 1.93, "Mg–N": 2.03, "Sr–N": 2.72}, "neighbours": {"Sr": "8 N at 2.72 to 3.00 Å [SrN₈ cube]", "Mg1 and Mg2": "4 N at 2.03 to 2.27 Å [MgN₄, with angles of 91 to 124°]", "Ga1 and Ga2": "4 N at 1.93 to 2.05 Å [GaN₄, with angles of 98 to 117°]", "N1": "1 Ga at 1.97 Å, 3 Mg (1 at 2.03 and 2 at 2.04 Å) and 2 Sr at 2.72 Å", "N2": "2 Ga at 1.98 Å, 2 Mg at 2.03 and 2.16 Å and 2 Sr at 2.89 Å", "N3": "2 Ga at 1.93 and 2.05 Å, 2 Mg at 2.06 Å and 2 Sr at 2.79 Å", "N4": "3 Ga (1 at 1.94 and 2 at 2.01 Å), 1 Mg at 2.27 Å and 2 Sr at 3.00 Å"}, "shortest_distances_of_other_pairs_Å": {"Mg–Ga": 2.76, "Mg–Mg": 3.08, "Sr–Ga": 3.21, "Ga–Ga": 3.26, "Sr–Mg": 3.31, "Sr–Sr": 3.34}, "lowest_mixture_of_other_formulas": [{"formula": "Sr3Ga3N5", "space_group": "P-1", "share_of_atoms": 0.407, "formation_energy_eV_per_atom": -0.768, "structure_is_from": "the Materials Project"}, {"formula": "Mg3N2", "space_group": "Ia-3", "share_of_atoms": 0.37, "formation_energy_eV_per_atom": -0.922, "structure_is_from": "the Materials Project"}, {"formula": "GaN", "space_group": "P6_3mc", "share_of_atoms": 0.222, "formation_energy_eV_per_atom": -0.653, "structure_is_from": "the Materials Project"}], "energy_above_that_mixture_meV_per_atom": -28}, "measured": ["Measured on SrMg2Ga2N4 (tetragonal, I4/m): density 4.77 g/cm³ (173 K, calculated from X-ray cell)."], "structure": {"cell": {"a": 11.745, "b": 3.339, "c": 8.31, "beta": 134.86}, "sites": [["Sr", "2a", 0, 0, 0], ["Mg", "2a", 0.1823, 0, 0.5488], ["Mg", "2a", 0.6424, 0, 0.8178], ["Ga", "2a", 0.3727, 0, 0.1779], ["Ga", "2a", 0.8181, 0, 0.4563], ["N", "2a", 0.2605, 0, 0.8577], ["N", "2a", 0.4048, 0, 0.6373], ["N", "2a", 0.5976, 0, 0.3474], ["N", "2a", 0.785, 0, 0.1925]], "relaxed_in": "r²SCAN", "before_relaxation": {"source": "a calculated one from the Materials Project", "space_group": "Cm", "cell": {"a": 11.752, "b": 3.345, "c": 8.322, "beta": 134.85}, "sites": [["Sr", "2a", 0, 0, 0], ["Mg", "2a", 0.1812, 0, 0.5478], ["Mg", "2a", 0.6417, 0, 0.8166], ["Ga", "2a", 0.3717, 0, 0.1769], ["Ga", "2a", 0.8173, 0, 0.4556], ["N", "2a", 0.26, 0, 0.857], ["N", "2a", 0.4041, 0, 0.6365], ["N", "2a", 0.5969, 0, 0.3474], ["N", "2a", 0.7835, 0, 0.191]]}}, "notes_on_the_results": {"notes": ["Through its 8 N, Sr shares faces with 2 Sr, edges with 6 Mg and 6 Ga, and corners with 4 Mg and 4 Ga. Through its 4 N, each Mg shares edges with 3 Sr and 2 Ga, and corners with 2 Sr, 5 Mg (Mg–N–Mg 98 to 162°) and 3 Ga. Through its 4 N, each Ga shares edges with 3 Sr and 2 Mg, and corners with 2 Sr, 3 Mg and 5 Ga (Ga–N–Ga 111 to 167°).", "The formation energy is relative to fcc Sr (ferromagnetic in r²SCAN, unlike the real metal; the moments lower that metal by about 8 meV per Sr atom), hcp Mg, α-Ga and N₂ molecules.", "No moments survive from a start with parallel spins.", "The band gap is direct, at Γ."]}, "run_times": {"relaxation_and_ground_state": ["The learned potential PET-MAD, first guess at the structure, which DFT may not use (9 atoms): 15 s on 4 vCPUs (Intel Xeon).", "r²SCAN single point, 2 runs (9 atoms): 12 s (81 k-points, spin-polarised) and 22 s (375 k-points) on 4 vCPUs (Intel Xeon 6975P-C).", "r²SCAN relaxation (9 atoms, 81 k-points, 6 steps): 10 s on 4 vCPUs (Intel Xeon 6975P-C).", "r²SCAN single point with band energies, 2 runs (9 atoms, 81 k-points): 10 s (bands at 5 k-points) and 20 s (bands at 168 k-points) on 4 vCPUs (AMD EPYC).", "Together these used 5.9 vCPU-minutes."]}}